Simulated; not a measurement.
{"property": "hyperfine couplings of a paramagnetic defect, as ESR and ENDOR would see them", "host": "θ-Al₂O₃", "formula": "Al2O3", "defect": "Ga on a site of Al next to N on a site of O", "symbol": "Ga_Al–N_O", "charge": 0, "spin_S": "1/2", "lies_on": "site 1 of Al's 2 kinds (4 O at a mean 1.77 Å in the crystal) and site 3 of O's 3 kinds (3 Al at a mean 1.79 Å in the crystal)", "method": "Every coupling is calculated by DFT, and not measured, in the plane-wave PAW program VASP 6.6.1 (a patched build), with the tensors as in Szász, Hornos, Marsman and Gali (Phys. Rev. B 88, 075202). Each is under its method's name: the screened hybrid HSE06; DD-PBE0, an unscreened hybrid with a share of 1/ε∞ = 0.332 of exact exchange (with ε∞ from r²SCAN in our DFT code); the meta-GGA r²SCAN; or the GGA PBEsol. With less exact exchange a trapped carrier tends to spread further. The cell has 190 sites, on r²SCAN's lattice from our DFT code, with the Γ point alone, a cutoff of 405 eV and the PAW files Al_GW, Ga_d_GW, N and O. The starting structure and the spin came from an earlier search over sites, shapes and spins, in r²SCAN and HSE06 in our DFT code. HSE06 relaxed it at that spin, aiming at forces under 0.05 eV/Å. Each method was then made self-consistent at that one structure and spin, from HSE06's orbitals. The contact term includes VASP's perturbative term for the core's polarisation at N and O, which VASP finds with a GGA's potential in every method. It leaves out the frozen core's polarisation at Al and Ga. The calculation is scalar-relativistic, with no spin–orbit coupling, and so has no g shift and no orbital term. It has no vibrations either. Nuclear spins, moments and abundances are from EasySpin's table, after Stone (IAEA INDC(NDS)-0658 and 0650).", "lab_check": "For nuclei other than transition-metal guests' own, the method passed its check against 73 measured couplings of 45 centres: HSE06's median error in a coupling's size was 7%, with 65 within 30%. DD-PBE0's was 7%, r²SCAN's 10% and PBEsol's 19%. HSE06's median error in 16 measured quadrupole couplings' sizes was 8%, and 58 of 71 centres had the point group of their source's model. Signs weren't checked, and many of the measured values were read from abstracts or from others' tables. Another 8 measured centres have no finished calculation.", "known_error": "In tests in HSE06 on a few centres, the largest coupling of the atom with the most spin changed by up to 7% in a cell twice as large (5 centres, in SiC, AlN, Si₃N₄ and HfO₂), by up to 3% with a higher cutoff and finer grids (9 centres), and by under 1% when relaxed further (10). In the first two of those tests, weaker couplings changed by up to 11% and 6%. All of those were at the Γ point. For five more centres in smaller cells of InGaZnO₄, In₂O₃ and ZnO, three of them at a mean-value point, the higher cutoff and finer grids changed none by over 4%. In narrower gaps the spin reaches further, and the errors are larger: for Se⁺ in Si, in PBEsol, 512 sites on a mesh changed the nearest Si's coupling by about 20%, and a weaker one by over a factor of two. Each PAW file was tested on a few small radicals or free ions, against all-electron X2C in PySCF in the same functional, with the coupling's operator by our own code. Each isotope below has VASP's error in a for the worst test with s-like spin, and for the worst with pure p or d spin, whose a comes from polarisation alone, where there was such a test. Those errors are percentages of the all-electron HSE06 value, and a positive one lies on the side away from zero. With p or d spin, much of r²SCAN's and PBEsol's difference from HSE06 in a is this error in the core's treatment, so b and the atoms' spins compare the functionals more fairly. The field gradients weren't tested in that way. Quadrupole couplings of B, Zn, Ga, Ge and In may be somewhat off. Searching 61 defects again, with three times the random moves, found a lower state at 7 of their 183 stable charges (4%).", "definitions": "Couplings are for H = S·A·I, with the state's whole spin S, and include the sign of the isotope's magnetic moment. The isotropic part a is the contact term. The axial part b is half of the dipolar principal value of largest size, so an axial tensor has a + 2b along its axis and a − b across it. At g = 2, 28.0 MHz splits a line by 1 mT. Vzz is the electric field gradient's principal value of largest size, and η is |Vxx − Vyy|/|Vzz|. In the methods other than HSE06, b and Vzz are from the principal values whose axes lie nearest to HSE06's. An atom's spin is the net spin, in electrons, of all the space that is nearer to it than to any other atom, so a vacancy's is shared among its neighbours. The parts by angular momentum are those within its PAW sphere, which misses much of a diffuse orbital and can take in some of a neighbour's. Places are in Å from the defect's middle. They and the axes are in the Cartesian frame of the primitive cell below. A small v is a vacancy.", "notes": ["The quadrupole coupling of Al may be somewhat too small, through its PAW file."], "structure_in_HSE06": {"in_words": "One Ga lies on a 4-fold site of Al, with 3 O at 1.82 to 1.86 Å and 1 N at 1.85 Å. One N lies on a 3-fold site of O, with 2 Al at 1.82 to 1.90 Å and 1 Ga at 1.85 Å. Those two atoms are 1.85 Å apart.", "atoms_as_element_x_y_z_spin": ["Ga -0.50 0.76 -0.16 0.00", "N 0.50 -0.76 0.16 0.86", "O -0.93 0.76 -1.94 0.01", "Al -0.53 -2.23 -0.17 0.00", "O 0.49 2.28 0.13 0.00", "O -1.83 0.76 1.14 0.00", "Al 2.37 -0.71 0.46 0.00", "O -0.07 -0.71 2.70 0.06"]}, "spin_on_all_atoms_by_element": {"HSE06": {"Al": 0.0, "Ga": 0.0, "N": 0.86, "O": 0.14}, "DD-PBE0": {"Al": 0.0, "Ga": 0.0, "N": 0.87, "O": 0.13}, "r²SCAN": {"Al": -0.01, "Ga": 0.0, "N": 0.84, "O": 0.16}, "PBEsol": {"Al": 0.0, "Ga": 0.0, "N": 0.78, "O": 0.21}}, "isotopes": {"⁶⁹Ga": {"I": "3/2", "γ/2π_MHz/T": 10.248, "Q_barn": 0.171, "natural_abundance_percent": 60.108, "tests_on_radicals": {"with s-like spin": {"all_electron_a_in_HSE06_MHz": 1783, "VASP's_error_percent": {"HSE06": -1, "r²SCAN": -3, "PBEsol": 0}}, "with pure p spin": {"all_electron_a_in_HSE06_MHz": -310, "VASP's_error_percent": {"HSE06": 22, "r²SCAN": 31, "PBEsol": 5}}, "VASP's_error_in_b_in_HSE06_percent": -2}}, "¹⁴N": {"I": "1", "γ/2π_MHz/T": 3.078, "Q_barn": 0.02044, "natural_abundance_percent": 99.632, "tests_on_radicals": {"with s-like spin": {"all_electron_a_in_HSE06_MHz": 127, "VASP's_error_percent": {"HSE06": 2, "r²SCAN": 13, "PBEsol": 5}}, "with pure p spin": {"all_electron_a_in_HSE06_MHz": 26.2, "VASP's_error_percent": {"HSE06": 6, "r²SCAN": 67, "PBEsol": 22}}, "VASP's_error_in_b_in_HSE06_percent": 3}}, "¹⁷O": {"I": "5/2", "γ/2π_MHz/T": -5.774, "Q_barn": -0.0256, "natural_abundance_percent": 0.038, "tests_on_radicals": {"with s-like spin": {"all_electron_a_in_HSE06_MHz": -275, "VASP's_error_percent": {"HSE06": 3, "r²SCAN": 15, "PBEsol": 6}}, "with pure p spin": {"all_electron_a_in_HSE06_MHz": -58.8, "VASP's_error_percent": {"HSE06": 5, "r²SCAN": 69, "PBEsol": 19}}, "VASP's_error_in_b_in_HSE06_percent": 2}}, "²⁷Al": {"I": "5/2", "γ/2π_MHz/T": 11.103, "Q_barn": 0.1466, "natural_abundance_percent": 100.0, "tests_on_radicals": {"with s-like spin": {"all_electron_a_in_HSE06_MHz": 640, "VASP's_error_percent": {"HSE06": -1, "r²SCAN": -5, "PBEsol": 0}}, "with pure p spin": {"all_electron_a_in_HSE06_MHz": -118, "VASP's_error_percent": {"HSE06": 4, "r²SCAN": 11, "PBEsol": -4}}, "VASP's_error_in_b_in_HSE06_percent": 0}}}, "about_the_shells": "No symmetry was imposed on the runs. The approximate point group has those of the crystal's operations that keep the nearby atoms within 0.07 Å (0.2 Å in a flexible network, if its bonds match), and the main spins and their couplings within 15%, in HSE06 or on a mesh if one was run. Spins and tensors are averaged over it, since the supercell and its k-point often have less symmetry than the defect. Where they split like nuclei by more than that, the group found is too low. A shell is the nuclei of one element that lie about as far from the defect's middle and whose principal values match within about 5% of the largest, by symmetry or by chance. Its values are their mean, and its place, neighbours and axis are those of one of them. Only the defect's own atoms, those with the most spin and the most strongly coupled are given, and none that lies nearly as close to the defect's image in the next cell. The values are for one frozen structure, whose spin can be gathered on fewer atoms than ESR finds. A real centre that hops or tunnels between like distortions shows their average, and one on another of the host's sites may differ.", "approximate_point_group": "C1", "shells": [{"nucleus": "⁶⁹Ga", "count": 1, "role": "the defect's own", "place_Å": "-0.50 0.76 -0.16", "from_the_nearest_atom_with_the_most_spin_Å": 1.85, "neighbours": "3 O at 1.82 to 1.86 Å and 1 N at 1.85 Å", "spin_on_each_atom": {"HSE06": 0.001, "DD-PBE0": 0.0, "r²SCAN": -0.001, "PBEsol": 0.002}, "spin_in_its_sphere_in_HSE06": {"s": -0.007, "p": -0.009, "d": 0.011}, "isotropic_a_MHz": {"HSE06": -130, "DD-PBE0": -135, "r²SCAN": -138, "PBEsol": -121}, "axial_b_MHz": {"HSE06": 3.49, "DD-PBE0": 3.59, "r²SCAN": 3.76, "PBEsol": 3.41}, "principal_values_in_HSE06_MHz": [-135, -132, -123], "axis_of_b_in_HSE06": "-0.31 0.09 0.95", "quadrupole_coupling_eQVzz/h_MHz": {"HSE06": 21.2, "DD-PBE0": 21.4, "r²SCAN": 20.9, "PBEsol": 20.9}, "η_in_HSE06": 0.82}, {"nucleus": "¹⁴N", "count": 1, "role": "the defect's own and the one with the most spin in HSE06", "place_Å": "0.50 -0.76 0.16", "neighbours": "2 Al at 1.82 to 1.90 Å and 1 Ga at 1.85 Å", "spin_on_each_atom": {"HSE06": 0.859, "DD-PBE0": 0.873, "r²SCAN": 0.845, "PBEsol": 0.782}, "spin_in_its_sphere_in_HSE06": {"s": 0.021, "p": 0.555}, "isotropic_a_MHz": {"HSE06": 26.8, "DD-PBE0": 29.0, "r²SCAN": 52.4, "PBEsol": 20.4}, "core's_part_of_a_in_HSE06_MHz": -40.1, "axial_b_MHz": {"HSE06": 40.4, "DD-PBE0": 40.9, "r²SCAN": 40.4, "PBEsol": 36.8}, "principal_values_in_HSE06_MHz": [108, -13.9, -13.3], "axis_of_b_in_HSE06": "-0.24 0.01 0.97", "quadrupole_coupling_eQVzz/h_MHz": {"HSE06": 5.13, "DD-PBE0": 5.21, "r²SCAN": 5.0, "PBEsol": 4.57}, "η_in_HSE06": 0.32}, {"nucleus": "¹⁷O", "count": 1, "place_Å": "-0.07 -0.71 2.70", "from_the_nearest_atom_with_the_most_spin_Å": 2.6, "neighbours": "3 Al at 1.76 to 1.89 Å", "spin_on_each_atom": {"HSE06": 0.055, "DD-PBE0": 0.051, "r²SCAN": 0.062, "PBEsol": 0.08}, "spin_in_its_sphere_in_HSE06": {"s": 0.003, "p": 0.046}, "isotropic_a_MHz": {"HSE06": -22.3, "DD-PBE0": -23.1, "r²SCAN": -25.2, "PBEsol": -19.1}, "core's_part_of_a_in_HSE06_MHz": 7.7, "axial_b_MHz": {"HSE06": -9.76, "DD-PBE0": -9.04, "r²SCAN": -11.0, "PBEsol": -13.2}, "principal_values_in_HSE06_MHz": [-41.8, -12.6, -12.5], "axis_of_b_in_HSE06": "-0.22 0.02 0.98", "quadrupole_coupling_eQVzz/h_MHz": {"HSE06": 3.1, "DD-PBE0": 3.2, "r²SCAN": 2.85, "PBEsol": 2.45}, "η_in_HSE06": 0.39}, {"nucleus": "²⁷Al", "count": 1, "place_Å": "-0.53 -2.23 -0.17", "from_the_nearest_atom_with_the_most_spin_Å": 1.82, "neighbours": "3 O at 1.75 to 1.79 Å and 1 N at 1.82 Å", "spin_on_each_atom": {"HSE06": 0.005, "DD-PBE0": 0.004, "r²SCAN": 0.002, "PBEsol": 0.005}, "spin_in_its_sphere_in_HSE06": {"s": -0.004, "p": -0.004, "d": 0.004}, "isotropic_a_MHz": {"HSE06": -34.0, "DD-PBE0": -35.4, "r²SCAN": -36.2, "PBEsol": -30.1}, "axial_b_MHz": {"HSE06": -0.82, "DD-PBE0": -0.79, "r²SCAN": -0.66, "PBEsol": -0.87}, "principal_values_in_HSE06_MHz": [-35.6, -33.7, -32.6], "axis_of_b_in_HSE06": "0.73 -0.66 0.16", "quadrupole_coupling_eQVzz/h_MHz": {"HSE06": 5.03, "DD-PBE0": 5.04, "r²SCAN": 4.89, "PBEsol": 5.06}, "η_in_HSE06": 0.38}, {"nucleus": "²⁷Al", "count": 1, "place_Å": "2.37 -0.71 0.46", "from_the_nearest_atom_with_the_most_spin_Å": 1.9, "neighbours": "5 O at 1.88 to 2.02 Å and 1 N at 1.90 Å", "spin_on_each_atom": {"HSE06": -0.002, "DD-PBE0": -0.002, "r²SCAN": -0.004, "PBEsol": -0.001}, "spin_in_its_sphere_in_HSE06": {"s": -0.003, "p": -0.004, "d": 0.001}, "isotropic_a_MHz": {"HSE06": -29.3, "DD-PBE0": -30.4, "r²SCAN": -30.9, "PBEsol": -26.5}, "axial_b_MHz": {"HSE06": 0.81, "DD-PBE0": 0.78, "r²SCAN": 0.63, "PBEsol": 0.83}, "principal_values_in_HSE06_MHz": [-30.4, -29.9, -27.7], "axis_of_b_in_HSE06": "0.87 0.05 0.49", "quadrupole_coupling_eQVzz/h_MHz": {"HSE06": -7.77, "DD-PBE0": -7.8, "r²SCAN": -7.65, "PBEsol": -7.79}, "η_in_HSE06": 0.58}, {"nucleus": "¹⁷O", "count": 1, "place_Å": "1.26 -0.71 -2.63", "from_the_nearest_atom_with_the_most_spin_Å": 2.9, "neighbours": "3 Al at 1.76 to 1.88 Å", "spin_on_each_atom": {"HSE06": 0.021, "DD-PBE0": 0.02, "r²SCAN": 0.024, "PBEsol": 0.029}, "spin_in_its_sphere_in_HSE06": {"s": 0.001, "p": 0.017}, "isotropic_a_MHz": {"HSE06": -4.14, "DD-PBE0": -4.6, "r²SCAN": -4.99, "PBEsol": -2.38}, "core's_part_of_a_in_HSE06_MHz": 2.87, "axial_b_MHz": {"HSE06": -3.79, "DD-PBE0": -3.61, "r²SCAN": -4.35, "PBEsol": -4.82}, "principal_values_in_HSE06_MHz": [-11.7, -0.35, -0.34], "axis_of_b_in_HSE06": "-0.25 -0.01 0.97", "quadrupole_coupling_eQVzz/h_MHz": {"HSE06": 3.68, "DD-PBE0": 3.71, "r²SCAN": 3.5, "PBEsol": 3.36}, "η_in_HSE06": 0.33}, {"nucleus": "¹⁷O", "count": 1, "place_Å": "2.65 -2.18 -0.68", "from_the_nearest_atom_with_the_most_spin_Å": 2.72, "neighbours": "3 Al at 1.75 to 1.88 Å", "spin_on_each_atom": {"HSE06": 0.013, "DD-PBE0": 0.012, "r²SCAN": 0.016, "PBEsol": 0.021}, "spin_in_its_sphere_in_HSE06": {"p": 0.012}, "isotropic_a_MHz": {"HSE06": -2.38, "DD-PBE0": -2.6, "r²SCAN": -2.8, "PBEsol": -1.41}, "core's_part_of_a_in_HSE06_MHz": 1.98, "axial_b_MHz": {"HSE06": -2.78, "DD-PBE0": -2.58, "r²SCAN": -3.19, "PBEsol": -3.79}, "principal_values_in_HSE06_MHz": [-7.94, 0.42, 0.38], "axis_of_b_in_HSE06": "0.87 -0.47 -0.13", "quadrupole_coupling_eQVzz/h_MHz": {"HSE06": 2.98, "DD-PBE0": 3.0, "r²SCAN": 2.79, "PBEsol": 2.67}, "η_in_HSE06": 0.15}, {"nucleus": "¹⁷O", "count": 1, "place_Å": "-0.90 -2.18 -1.88", "from_the_nearest_atom_with_the_most_spin_Å": 2.85, "neighbours": "3 Al at 1.75 to 1.88 Å", "spin_on_each_atom": {"HSE06": 0.011, "DD-PBE0": 0.011, "r²SCAN": 0.013, "PBEsol": 0.016}, "spin_in_its_sphere_in_HSE06": {"p": 0.01}, "isotropic_a_MHz": {"HSE06": -2.31, "DD-PBE0": -2.54, "r²SCAN": -2.68, "PBEsol": -1.3}, "core's_part_of_a_in_HSE06_MHz": 1.66, "axial_b_MHz": {"HSE06": -2.37, "DD-PBE0": -2.25, "r²SCAN": -2.69, "PBEsol": -2.88}, "principal_values_in_HSE06_MHz": [-7.05, 0.07, 0.05], "axis_of_b_in_HSE06": "0.68 0.49 0.55", "quadrupole_coupling_eQVzz/h_MHz": {"HSE06": 3.01, "DD-PBE0": 3.02, "r²SCAN": 2.83, "PBEsol": 2.74}, "η_in_HSE06": 0.16}], "agreement_between_methods": {"about": "Each is against HSE06. The overlap is 1 − Σ|s − s′|/Σ(|s| + |s′|) over all atoms, and is 1 where their spins are the same. The counts and the mean are over the shells above that have a principal value of 5 MHz or more in HSE06, and the mean is of the changes' sizes, in the principal value whose axis lies nearest to that of HSE06's largest.", "DD-PBE0": {"overlap_of_the_atoms'_spins": 0.99, "shells_with_the_same_sign_of_a": "8 of 8", "same_strongest_shell": true, "mean_change_in_the_largest_principal_value_percent": 2}, "r²SCAN": {"overlap_of_the_atoms'_spins": 0.98, "shells_with_the_same_sign_of_a": "8 of 8", "same_strongest_shell": true, "mean_change_in_the_largest_principal_value_percent": 12}, "PBEsol": {"overlap_of_the_atoms'_spins": 0.92, "shells_with_the_same_sign_of_a": "8 of 8", "same_strongest_shell": true, "mean_change_in_the_largest_principal_value_percent": 8}}, "host_crystal": {"space_group": "C2/m", "primitive_cell_Å": ["0.0000 2.9100 0.0000", "-1.3533 0.0000 5.4554", "5.9045 -1.4550 -0.0128"], "supercell_matrix": [[4, -1, 0], [1, -1, -2], [3, 2, 1]], "nearest_image_Å": 12.9}, "run_times": ["a rough start in PBEsol or PBEsol+U, an HSE06 relaxation, and the couplings in HSE06 and then in the three other methods, in VASP (190 atoms): 3,975 s on 16 vCPUs (AMD EPYC)."]}